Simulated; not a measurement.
{"formula": "AgInTe2", "space_group": "I-42d", "property": "the electronic and static permittivities, Born charges and optical vibrations at Γ", "method": {"name": "the dielectric response, starting from the crystal as relaxed in HSEsol", "program": "our DFT code", "as_run": ["Our DFT code calculated the response to a field and the vibrations at Γ by perturbation theory in HSEsol, for the relaxed crystal. The force constants come from a coarser k-mesh than usual, and are corrected by the change that r²SCAN shows between the two."], "in_general": "Perturbation theory gives the electronic permittivity and, except in most magnets, the Born charges. Where it can't take the ground state's functional, another stands in. Harmonic vibrations give the ions' part. Against measurements, r²SCAN's electronic permittivity was typically 5% off (HSE06's 2%), at worst 31% high or 66% low, and the top frequency 3%. Across 120 crystals, r²SCAN's static permittivity was typically 4% off below 20, and 21% above. Our DFT code gives the electrons' response and force constants. A repeat uses VASP. Our own scripts take slopes where runs give only forces or Berry phases, impose symmetry and sum rules, find the modes, and apply Gonze and Lee's formulas."}, "notes": ["Our DFT code calculated the response to a field and the vibrations at Γ by perturbation theory in HSEsol, for the relaxed crystal. The force constants come from a coarser k-mesh than usual, and are corrected by the change that r²SCAN shows between the two."], "caution": "Some of these results are doubtful; see the notes after them.", "structure": {"cell": {"a": 6.438, "c": 12.67}, "sites": [["Ag", "4a", 0, 0, 0], ["In", "4b", 0, 0, 0.5], ["Te", "8d", 0.2471, 0.25, 0.125]], "relaxed_in": "HSEsol", "starting_structure": "a measured one from the Crystallography Open Database"}, "values": {"electronic_permittivity": null, "static_permittivity": null, "refractive_index": null, "birefringence": null, "lowest_optical_vibration_at_Γ_in_cm⁻¹": null, "highest_vibration_at_Γ_without_the_longitudinal_shift_in_cm⁻¹": null, "highest_vibration_at_Γ_with_the_longitudinal_shift_in_cm⁻¹": null}, "notes_on_the_results": {"notes": ["This tool's values are printed only as calculated, and are too unsure to count as results. The response to a field didn't converge with the k-points of our usual mesh, and no finer one was run.", "Electronic permittivity ε∞, with the ions held: 7.95 in the plane of a and b and 8.04 along c, with a mean of 7.98. Well below the gap and above the vibrations, the mean gives a refractive index of 2.825, and the birefringence is 0.016, with the higher index for a field along c.", "Born charges in e, as means over directions: Ag +1.13, In +2.74, Te −1.93 (principal values −2.58, −1.72 and −1.50).", "Static permittivity, with the ions free and the cell held: 9.95 in the plane of a and b and 10.6 along c, with a mean of 10.2. Of the 2.20 that the ions add to the mean, 0.87 comes from the vibration at 170 cm⁻¹ (kinetic energy 58% In and 41% Te), 0.40 from that at 172 cm⁻¹ (58% Te and 42% In) and 0.38 from that at 134 cm⁻¹ (55% Te and 40% Ag). The lowest vibration that adds 0.1 or more is at 107 cm⁻¹ (70% Ag, 17% In and 13% Te), and adds 0.11. The polar vibrations' mean frequency, weighted by what each adds and taken over inverse squares, is 151 cm⁻¹. That leaves out those under 107 cm⁻¹, which together add only 0.09.", "Optical vibrations at Γ, without the longitudinal shift, in cm⁻¹: 34* (×2), 48*, 55, 56* (×2), 107* (×2), 120, 121, 127, 134*, 136* (×2), 139, 170* (×2), 172*, 172* (×2), 172. Those marked * are infrared-active. The lowest one's kinetic energy is 51% Ag and 40% Te, and the highest one's 52% In and 47% Te. With the field that a long polar wave brings, the highest frequency in any direction is 186 cm⁻¹."], "on_the_method": {"caveats": ["This tool's values are printed only as calculated, and are too unsure to count as results."]}}, "run_times": {"this_calculation": ["Our DFT code, HSEsol DFPT Γ-point phonons with their ground state (8 atoms, 16 k-points): 5.8 min on 16 vCPUs (AMD EPYC).", "Our DFT code, r²SCAN DFPT Γ-point phonons with their ground state (8 atoms, 16 k-points): 1.8 min on 4 vCPUs (AMD EPYC).", "Our DFT code, r²SCAN DFPT Γ-point phonons with their ground state (8 atoms, 147 k-points): 3.5 min on 16 vCPUs (AMD EPYC).", "Our DFT code, HSEsol single point (8 atoms, 32 k-points): 30 s on 16 vCPUs (AMD EPYC).", "Our DFT code, HSEsol DFPT permittivity and Born charges with their ground state (8 atoms, 32 k-points): 9.3 min on 32 vCPUs (Intel Xeon).", "Our DFT code, r²SCAN DFPT permittivity and Born charges with their ground state (8 atoms, 32 k-points): 3.3 min on 4 vCPUs (Intel Xeon).", "Our DFT code, r²SCAN DFPT permittivity and Born charges with their ground state, 2 runs (8 atoms): 4.3 min (147 k-points, 320-point k-mesh for the field's response in a reduced basis) and 17 min (600 k-points, 1,920-point k-mesh for the field's response in a reduced basis) on 16 vCPUs (Intel Xeon).", "Together these used 14 vCPU-hours."]}}